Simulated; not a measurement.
{"material": "amorphous SiO₂/largely crystalline HfO₂ with an oxide layer of 50% Ba and 50% Ga", "family": "dipole layers between amorphous silica and largely crystalline hafnia", "design": {"dopant": "Ga", "codopant": "Ba", "share": 50}, "added_cations_1e14_per_cm2": {"Ba": 3.63, "Ga": 3.63}, "method": "Learned potentials made this structure. NEP89 quenched the two films, and PET-MAD relaxed them, and then, with every mass set to 25 u, melted the middle of the stack at 5000 K, held it at 3200 K for 4.5 ps, cooled it to 1400 K in 9 ps and then to 100 K, and relaxed it. r²SCAN at 500 eV (PAW, Γ point, dipole correction) then relaxed it for up to 12 steps, towards 0.12 eV/Å. Atoms tagged 0 stayed where the potentials put them, and those tagged 2 moved as one body. The undoped stacks' and crystalline oxides' values were calculated beforehand in the DFT code, with the same PAW files. A threshold shift is the vacuum step of a blank, which is the same stack with a layer of HfO₂, less this stack's.", "check_against_measurements": "This method missed its check: for six elements, differences between mean shifts were 0.32 V off, where 0.25 was allowed and predicting no change gives 0.44. That supports a large change's direction, and not its size. The other quantities are unchecked. No measured shift was compared for Ba. No measured shift was compared for Ga.", "limits": "There is no silicon channel, gate metal or fixed charge, and the layer was put at the interface by hand. The potentials have no explicit long-range electrostatics. PET-MAD's energies favour large dipoles more than r²SCAN's do, so it probably exaggerates differences between layers. The slab's free faces can set its gap. The melt's height is fixed by an assumed volume for each oxide, which the added thickness mostly repeats.", "note": "This is one small glass. Its step scatters from glass to glass by 0.6 to 1.2 V, depending on the layer, so only the mean of many is a prediction. A state's shares are as the DFT code divides it among the atoms, and another division would give other shares.", "zero_of_the_shifts": "The blank only adds HfO₂ to HfO₂, which should shift nothing, yet its vacuum step lies 0.26 ± 0.05 V from that of the stack with no layer, for an unknown cause. So the zero of these shifts is unsure by about that much, and those from the blank were mostly more negative than the measured ones.", "threshold_shift_of_all_cells_V": {"mean": -0.695, "standard_error": 0.082, "cells": 128, "mean_from_the_stack_with_no_layer": -0.43}, "r2SCAN": {"vacuum_step_hafnia_less_silica_eV": -0.187, "slab_gap_eV": 3.677, "highest_filled_state_shares": {"Si": 0.0, "O": 0.94, "Hf": 0.04, "Ga": 0.01, "Ba": 0.01}, "lowest_empty_state_shares": {"Si": 0.06, "O": 0.55, "Hf": 0.03, "Ga": 0.34, "Ba": 0.03}, "threshold_shift_V": -1.186, "largest_force_left_eV_per_angstrom": 0.074, "dopants": {"Ba": {"effective_coordination_number": 5.55, "oxygen_bond_angstrom": 2.746, "share_of_its_oxygens_on_Si": 0.78, "share_of_its_oxygens_on_Hf": 0.13}, "Ga": {"effective_coordination_number": 3.88, "oxygen_bond_angstrom": 1.845, "share_of_its_oxygens_on_Si": 0.5, "share_of_its_oxygens_on_Hf": 0.43}}, "Si_O_Si_bridges": 41, "oxygens_on_one_Si": 14, "O_O_bonds": 0}, "structure_from_the_learned_potentials": {"cell_angstrom": [10.5, 10.5, 29.0], "elements": "Si Si Si O Si O Si O O O O Si Si Si Si O O Si O Si Si O O Si O Si O O Si O O Si O Si O Si Si O Si Si Si O O O O O O O O Si O O O O Si O O O O O O O O O O O O O O O O O O Hf Hf O O O O O O O O O Hf O O O O O O O O Hf O O O Hf O Hf O O Hf O Hf Hf Hf O O O Hf O O Hf Hf O O Hf O O Hf Hf O O O Hf Hf O O Hf Hf O Hf O O O O Hf Hf O O Hf O O O Ga O O O Ba Ba O O Ba O Ga Ba Ga Ga O O O", "tags": "101111000111011101011101101001101000010001110000010101001001000001010111211112112111222122212111221211221122222222112222112121111211212112121221111111111111111111", "positions_angstrom": [[2.967, 4.625, 13.863], [4.583, 10.281, 6.134], [4.512, 6.24, 10.457], [0.048, 9.574, 13.04], [7.691, 9.512, 16.581], [8.247, 3.897, 10.134], [7.96, 3.932, 8.519], [3.571, 0.845, 5.376], [2.392, 4.998, 7.638], [9.867, 4.815, 11.94], [5.733, 6.965, 9.627], [5.788, 7.22, 15.636], [2.43, 1.911, 5.892], [3.669, 0.72, 11.432], [4.073, 3.235, 10.268], [3.115, 0.578, 9.869], [4.439, 0.126, 7.736], [0.189, 5.576, 13.217], [9.932, 1.533, 7.392], [5.732, 5.874, 12.928], [8.415, 5.141, 11.187], [1.873, 5.808, 13.297], [4.771, 2.489, 8.914], [9.663, 8.465, 12.24], [4.834, 4.661, 10.467], [3.667, 1.329, 8.538], [3.109, 6.572, 9.766], [2.744, 3.464, 5.464], [8.448, 7.494, 6.69], [8.114, 8.753, 12.196], [4.786, 6.837, 11.941], [3.612, 7.319, 6.421], [4.652, 10.066, 11.915], [7.721, 10.218, 5.952], [0.664, 5.128, 5.772], [2.115, 6.365, 8.469], [6.062, 6.389, 8.159], [2.258, 0.683, 12.264], [2.249, 4.91, 6.013], [8.604, 1.15, 8.246], [9.87, 1.815, 5.788], [10.336, 4.623, 14.475], [10.239, 8.328, 10.644], [8.641, 6.406, 10.154], [9.361, 3.34, 5.451], [0.924, 1.578, 5.323], [7.606, 2.42, 8.061], [9.434, 7.773, 7.968], [8.337, 8.736, 5.65], [9.875, 7.254, 9.472], [4.711, 6.505, 7.299], [2.509, 3.337, 10.125], [7.852, 10.403, 7.565], [4.479, 2.166, 11.49], [9.651, 4.77, 6.194], [9.295, 4.494, 7.767], [0.66, 6.339, 9.146], [6.132, 10.405, 5.607], [3.072, 6.178, 5.364], [6.281, 6.751, 14.141], [4.128, 8.732, 5.834], [7.008, 7.414, 7.384], [8.808, 6.131, 5.86], [6.715, 4.896, 8.149], [2.352, 7.602, 7.43], [3.036, 4.584, 15.502], [8.712, 0.802, 5.209], [10.118, 7.075, 13.058], [2.51, 1.845, 7.52], [8.901, 0.804, 9.754], [4.135, 7.336, 15.449], [7.078, 5.354, 12.106], [8.692, 1.675, 23.718], [3.131, 7.098, 19.628], [8.524, 10.341, 19.596], [9.8, 3.439, 18.075], [4.625, 1.659, 20.107], [8.662, 3.426, 21.763], [4.367, 8.671, 20.14], [1.627, 1.302, 16.761], [1.007, 8.661, 23.791], [5.51, 1.888, 16.31], [9.885, 6.746, 18.298], [2.033, 5.34, 19.868], [4.816, 5.163, 22.248], [8.695, 8.668, 23.727], [8.659, 10.415, 21.772], [6.397, 8.712, 15.93], [5.936, 3.417, 21.951], [3.446, 1.668, 23.73], [8.665, 6.926, 21.762], [8.404, 10.297, 15.325], [0.692, 6.92, 21.962], [3.184, 3.477, 19.689], [1.572, 6.611, 17.33], [9.837, 5.007, 20.166], [3.448, 8.659, 23.718], [7.406, 6.917, 23.344], [9.827, 1.765, 20.124], [10.072, 5.172, 22.249], [7.374, 1.553, 19.806], [4.054, 0.554, 17.904], [7.4, 3.421, 23.344], [3.413, 6.897, 21.77], [8.454, 7.171, 19.697], [3.303, 10.407, 19.641], [10.072, 8.666, 22.261], [3.406, 10.42, 21.773], [3.407, 3.408, 21.764], [3.446, 5.154, 23.724], [10.072, 1.669, 22.256], [1.005, 1.67, 23.786], [1.002, 5.169, 23.782], [7.403, 10.419, 23.352], [5.791, 5.055, 18.357], [2.243, 3.336, 13.251], [0.684, 3.419, 21.965], [2.157, 10.415, 23.361], [6.256, 8.664, 23.775], [0.685, 10.416, 21.978], [8.443, 3.387, 19.644], [5.925, 1.64, 18.306], [6.251, 5.168, 23.773], [4.12, 6.38, 18.061], [8.692, 5.176, 23.715], [0.537, 5.108, 18.509], [3.472, 2.055, 16.603], [3.483, 1.16, 14.78], [10.142, 10.488, 18.22], [2.155, 6.911, 23.355], [0.279, 8.536, 17.718], [0.676, 9.074, 15.82], [4.815, 1.668, 22.254], [9.883, 8.682, 20.122], [6.253, 1.674, 23.777], [2.047, 8.778, 18.999], [7.315, 8.737, 19.772], [4.824, 8.663, 22.251], [0.58, 1.805, 18.353], [5.931, 10.418, 21.967], [8.105, 2.587, 13.486], [2.156, 3.415, 23.353], [5.938, 6.913, 21.953], [4.626, 5.038, 20.131], [4.55, 4.81, 13.38], [9.594, 2.983, 14.227], [8.694, 8.53, 17.341], [7.221, 0.098, 17.721], [0.24, 1.498, 14.329], [2.686, 8.667, 13.588], [6.214, 1.096, 14.058], [4.433, 3.383, 18.083], [1.882, 3.545, 18.074], [6.81, 9.569, 10.338], [7.335, 5.464, 19.545], [10.152, 10.183, 14.775], [0.407, 2.144, 10.761], [2.037, 1.64, 13.85], [3.128, 6.174, 16.508], [2.061, 1.563, 19.722], [6.976, 3.396, 18.174], [6.261, 6.108, 16.693]]}, "structure_after_r2SCAN": {"cell_angstrom": [10.5, 10.5, 29.0], "elements": "Si Si Si O Si O Si O O O O Si Si Si Si O O Si O Si Si O O Si O Si O O Si O O Si O Si O Si Si O Si Si Si O O O O O O O O Si O O O O Si O O O O O O O O O O O O O O O O O O Hf Hf O O O O O O O O O Hf O O O O O O O O Hf O O O Hf O Hf O O Hf O Hf Hf Hf O O O Hf O O Hf Hf O O Hf O O Hf Hf O O O Hf Hf O O Hf Hf O Hf O O O O Hf Hf O O Hf O O O Ga O O O Ba Ba O O Ba O Ga Ba Ga Ga O O O", "tags": "101111000111011101011101101001101000010001110000010101001001000001010111211112112111222122212111221211221122222222112222112121111211212112121221111111111111111111", "positions_angstrom": [[3.107, 4.824, 13.713], [4.583, 10.281, 6.134], [4.497, 6.308, 10.422], [-0.015, 9.933, 12.659], [7.898, 9.956, 16.248], [8.315, 3.921, 10.122], [7.96, 3.932, 8.519], [3.571, 0.845, 5.376], [2.392, 4.998, 7.638], [9.995, 5.11, 11.872], [5.722, 7.016, 9.59], [6.043, 7.622, 15.349], [2.43, 1.911, 5.892], [3.717, 0.852, 11.496], [4.048, 3.291, 10.227], [3.156, 0.624, 9.923], [4.439, 0.126, 7.736], [0.35, 5.861, 13.115], [9.932, 1.533, 7.392], [5.842, 6.062, 12.806], [8.49, 5.181, 11.156], [2.043, 6.026, 13.162], [4.771, 2.489, 8.914], [9.724, 8.63, 12.066], [4.796, 4.733, 10.38], [3.667, 1.329, 8.538], [3.083, 6.646, 9.765], [2.744, 3.464, 5.464], [8.448, 7.494, 6.69], [8.158, 8.722, 12.063], [4.81, 6.979, 11.863], [3.612, 7.319, 6.421], [4.734, 10.202, 11.926], [7.721, 10.218, 5.952], [0.664, 5.128, 5.772], [2.115, 6.365, 8.469], [6.062, 6.389, 8.159], [2.375, 0.843, 12.418], [2.249, 4.91, 6.013], [8.604, 1.15, 8.246], [9.87, 1.815, 5.788], [10.446, 4.967, 14.401], [10.306, 8.385, 10.511], [8.645, 6.435, 10.089], [9.361, 3.34, 5.451], [0.924, 1.578, 5.323], [7.606, 2.42, 8.061], [9.434, 7.773, 7.968], [8.337, 8.736, 5.65], [9.892, 7.248, 9.435], [4.711, 6.505, 7.299], [2.485, 3.347, 10.114], [7.852, 10.403, 7.565], [4.525, 2.297, 11.474], [9.651, 4.77, 6.194], [9.295, 4.494, 7.767], [0.655, 6.305, 9.117], [6.132, 10.405, 5.607], [3.072, 6.178, 5.364], [6.503, 7.008, 13.905], [4.128, 8.732, 5.834], [7.008, 7.414, 7.384], [8.808, 6.131, 5.86], [6.715, 4.896, 8.149], [2.352, 7.602, 7.43], [3.311, 4.859, 15.352], [8.712, 0.802, 5.209], [10.404, 7.407, 12.996], [2.51, 1.845, 7.52], [8.876, 0.797, 9.758], [4.398, 7.687, 15.142], [7.112, 5.455, 11.978], [9.047, 2.191, 23.362], [3.49, 7.615, 19.315], [8.874, 10.837, 19.237], [10.13, 3.935, 17.68], [4.96, 2.154, 19.757], [9.017, 3.942, 21.407], [4.716, 9.191, 19.774], [1.885, 2.024, 16.103], [1.362, 9.177, 23.435], [5.903, 2.526, 15.996], [10.209, 7.263, 17.969], [2.349, 5.877, 19.461], [5.171, 5.68, 21.892], [9.05, 9.184, 23.371], [9.014, 10.931, 21.415], [6.609, 9.124, 15.635], [6.291, 3.933, 21.595], [3.801, 2.184, 23.374], [9.02, 7.442, 21.406], [8.506, 10.748, 14.95], [1.047, 7.436, 21.606], [3.497, 3.999, 19.359], [1.784, 7.04, 16.791], [10.189, 5.502, 19.791], [3.802, 9.175, 23.362], [7.761, 7.433, 22.988], [10.207, 2.291, 19.719], [10.427, 5.688, 21.893], [7.738, 2.044, 19.458], [4.368, 1.119, 17.53], [7.755, 3.937, 22.988], [3.768, 7.413, 21.414], [8.788, 7.671, 19.37], [3.656, 10.923, 19.267], [10.427, 9.183, 21.904], [3.761, 10.936, 21.417], [3.762, 3.924, 21.408], [3.8, 5.671, 23.368], [10.427, 2.185, 21.9], [1.36, 2.186, 23.43], [1.357, 5.685, 23.426], [7.758, 10.935, 22.996], [6.131, 5.556, 18.082], [2.292, 3.554, 13.223], [1.039, 3.935, 21.609], [2.512, 10.931, 23.005], [6.611, 9.181, 23.419], [1.04, 10.932, 21.622], [8.814, 3.885, 19.299], [6.275, 2.151, 17.981], [6.606, 5.684, 23.417], [4.404, 6.848, 17.73], [9.047, 5.692, 23.358], [0.851, 5.612, 18.108], [3.891, 2.691, 16.245], [3.919, 1.729, 14.511], [10.495, 10.996, 17.796], [2.51, 7.427, 22.998], [0.582, 9.017, 17.342], [0.913, 9.583, 15.414], [5.17, 2.185, 21.897], [10.232, 9.212, 19.74], [6.608, 2.19, 23.421], [2.399, 9.245, 18.577], [7.667, 9.25, 19.426], [5.178, 9.179, 21.895], [0.91, 2.313, 17.911], [6.286, 10.934, 21.611], [8.355, 3.046, 12.962], [2.511, 3.931, 22.996], [6.293, 7.429, 21.597], [4.929, 5.583, 19.803], [4.703, 4.961, 13.257], [9.713, 3.363, 13.976], [9.0, 9.03, 16.942], [7.48, 0.554, 17.387], [0.261, 1.829, 13.982], [2.683, 8.827, 13.417], [6.39, 1.583, 13.692], [4.785, 3.924, 17.802], [2.213, 4.02, 17.761], [6.754, 9.562, 10.308], [7.668, 5.98, 19.262], [10.225, 10.552, 14.396], [0.386, 2.025, 10.94], [2.151, 1.916, 14.073], [3.416, 6.544, 16.216], [2.377, 2.017, 19.284], [7.32, 3.913, 17.884], [6.597, 6.58, 16.434]]}, "run_times": ["melt and quench of 2 cells with the learned potential PET-MAD, 64 runs (162 atoms): 2,363 to 5,085 s each on 4 vCPUs (AMD EPYC, Intel Xeon).", "r²SCAN relaxation, 128 runs (162 atoms): 105 to 721 s each on 16 vCPUs (AMD EPYC, Intel Xeon).", "HSE06 single point, 4 runs (162 atoms): 420 to 1,134 s each on 16 vCPUs (AMD EPYC, Intel Xeon)."]}